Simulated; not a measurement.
{"formula": "PdHfF6", "space_group": "Fm-3m", "property": "effective masses", "method": {"name": "r²SCAN without spin–orbit coupling or phonons, as the bare bands' conductivity masses, averaged over each edge's carriers at 300 K", "program": "The DFT code and BoltzTraP2 26.3.1", "known_error": "We have no test on magnets or on bands as narrow as its electrons' and holes', whose masses depend strongly on the functional, and whose real carriers often hop as small polarons."}, "notes": ["The distance to the next band is the least at one k-point, among the states within 0.1 eV of the edge.", "The masses are averaged over magnetic domains.", "The moments are held in their order, which a real crystal may have lost at 300 K. Another order, even of nearly the same energy, can halve or double a heavy mass.", "Values are capped at 50 mₑ. A heavier mass is only rough, and the interpolation's noise can make it far too light.", "The remaining notes are on the crystal's structure and ground state.", "With spin–orbit coupling a gap in r²SCAN is usually too narrow, so it needn't be nearer the real one than the gap without.", "r²SCAN can choose the wrong magnetic order, or give one to a crystal that really has none."], "caution": "Some of these results are doubtful; see the notes after them.", "structure": {"cell": {"a": 8.324}, "sites": [["Pd", "4a", 0, 0, 0], ["Hf", "4b", 0.5, 0.5, 0.5], ["F", "24e", 0.26, 0, 0]], "relaxed_in": "r²SCAN", "starting_structure": "a calculated one from the Open Quantum Materials Database"}, "values": {"electron_mass_mₑ": "over 50", "electron_density_of_states_mass_mₑ": 41, "effective_density_of_conduction_states_at_300_K_per_cm3": 6.6e+21, "distance_to_the_next_conduction_band_of_its_spin_eV": 0.0, "hole_mass_mₑ": 25, "hole_density_of_states_mass_mₑ": 44, "effective_density_of_valence_states_at_300_K_per_cm3": 7.4e+21, "distance_to_the_next_valence_band_of_its_spin_eV": 0.0}, "ground_state": {"method": "r²SCAN", "program": "dft", "energy_above_hull_meV_per_atom": 44, "magnetic_order": "antiferromagnetic"}, "notes_on_the_results": {"notes": ["Electrons: 74 mₑ in all directions. Their density-of-states mass, with all bands and valleys, is 40.9 mₑ. Two bands of one spin meet at the edge.", "The gap of these bands, 2.78 eV, is well under HSE06's, 4.64, so their edges may be other states than the real ones, or have other shapes.", "The magnetic cell is twice as large as the crystal's primitive cell. That folds the bands, so the next band can be the same one, brought from another wavevector.", "The remaining notes are on the crystal's structure and ground state.", "Another structure of this formula, one built by analogy in space group R-3, lies 8 meV per atom below the crystal.", "Without a U, the gap in r²SCAN of a compound with moments on an open d shell can be several times too narrow."]}, "run_times": {"this_property": ["r²SCAN single point with band energies, 6 runs (16 atoms, 256 k-points, spin-polarised): from 10 s (bands at 2 k-points) to 46 s (bands at 320 k-points) on 16 vCPUs (AMD EPYC), summing to 2.5 min.", "BoltzTraP2, band interpolation and Boltzmann transport (16 atoms, 14 bands, 157 irreducible k-points): 12 s on 4 vCPUs (AMD EPYC).", "Together these used 42 vCPU-minutes."]}}